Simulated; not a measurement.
{"formula": "Ba2Y3Si2O8F5", "space_group": "Pba2", "property": "electric field gradients and quadrupole couplings", "method": {"name": "r²SCAN", "program": "dft", "known_error": "In our tests on 74 crystals, 83 quadrupole couplings of various elements lay typically 10% from the measured ones, and within 25% four times in five, though small ones can be far off."}, "notes": ["The gradients are for atoms at rest. Vzz is the tensor's principal value of largest size. A coupling is the size of eQVzz/h, for the isotope's tabulated quadrupole moment Q (Stone, IAEA, INDC(NDS)-0833, 2021). A site's number counts its element's sites in the structure's order.", "The remaining notes are on the crystal's structure and ground state.", "The gap in r²SCAN is typically 20 to 30% too narrow, by our tests."], "caution": "Some of these results are doubtful; see the notes after them.", "values": {"sites": {"Ba": {"Vzz_1e21_V_per_m2": 13.7, "asymmetry": 0.67, "isotope": "137Ba", "quadrupole_coupling_size_MHz": 78.1, "highest_NQR_line_MHz": 41.9}, "Y1": {"Vzz_1e21_V_per_m2": -5.59, "asymmetry": 0.19}, "Y2": {"Vzz_1e21_V_per_m2": 9.99, "asymmetry": 0.44}, "Si": {"Vzz_1e21_V_per_m2": -1.75, "asymmetry": 0.89}, "O1": {"Vzz_1e21_V_per_m2": 4.09, "asymmetry": 0.38, "Vzz_axis": "towards a neighbouring Si", "isotope": "17O", "quadrupole_coupling_size_MHz": 2.53, "highest_NQR_line_MHz": 0.74}, "O2": {"Vzz_1e21_V_per_m2": 3.77, "asymmetry": 0.58, "Vzz_axis": "towards a neighbouring Si", "isotope": "17O", "quadrupole_coupling_size_MHz": 2.34, "highest_NQR_line_MHz": 0.662}, "O3": {"Vzz_1e21_V_per_m2": 4.64, "asymmetry": 0.4, "Vzz_axis": "towards a neighbouring Si", "isotope": "17O", "quadrupole_coupling_size_MHz": 2.87, "highest_NQR_line_MHz": 0.836}, "O4": {"Vzz_1e21_V_per_m2": 4.49, "asymmetry": 0.34, "Vzz_axis": "towards a neighbouring Si", "isotope": "17O", "quadrupole_coupling_size_MHz": 2.78, "highest_NQR_line_MHz": 0.817}, "F1": {"Vzz_1e21_V_per_m2": 2.01, "asymmetry": 0.43}, "F2": {"Vzz_1e21_V_per_m2": -3.25, "asymmetry": 0.44}, "F3": {"Vzz_1e21_V_per_m2": -2.85, "asymmetry": 0.93}}}, "structure": {"cell": {"a": 8.874, "b": 12.647, "c": 5.095}, "sites": [["Ba", "4c", 0.1414, 0.2945, 0], ["Y", "2a", 0, 0, 0.0042], ["Y", "4c", 0.1781, 0.5609, 0.444], ["Si", "4c", 0.0766, 0.8429, 0.4386], ["O", "4c", 0.0825, 0.8581, 0.7536], ["O", "4c", 0.0885, 0.1264, 0.3176], ["O", "4c", 0.1222, 0.7259, 0.3339], ["O", "4c", 0.1873, 0.9259, 0.2804], ["F", "2b", 0, 0.5, 0.1551], ["F", "4c", 0.0622, 0.4102, 0.6093], ["F", "4c", 0.2273, 0.0779, 0.8436]], "relaxed_in": "r²SCAN", "starting_structure": "a measured one from the Crystallography Open Database"}, "ground_state": {"method": "r²SCAN", "program": "dft", "energy_above_hull_meV_per_atom": 3, "magnetic_order": "none"}, "notes_on_the_results": {"notes": ["By Löwdin's projections, O1's p orbital along the axis of Vzz holds 1.63 electrons, and the two across it 1.75 each on average; O3's p orbital along the axis of Vzz holds 1.63 electrons, and the two across it 1.75 each on average; O4's p orbital along the axis of Vzz holds 1.64 electrons, and the two across it 1.74 each on average. These counts move charge from anions to cations, so they compare only between sites with like neighbours, and to about 0.03 electron. In our tests an imbalance of under 0.2 electron followed the gradient poorly.", "Where the asymmetry is near 1, Vzz's sign and axis say little."]}, "run_times": {"this_property": ["r²SCAN single point with electric field gradients (40 atoms, 72 k-points): 27 s on 16 vCPUs (AMD EPYC).", "r²SCAN single point (40 atoms, 72 k-points): 31 s on 16 vCPUs (AMD EPYC).", "Together these used 15 vCPU-minutes."]}}